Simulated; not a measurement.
{"formula": "Li2IrO3", "space_group": "C2/m", "property": "the elastic constants, and the bulk, shear and Young's moduli", "method": {"name": "small strains, starting from the crystal as relaxed in BLYP", "program": "our DFT code", "run_in": "BLYP", "as_run": ["Our DFT code strained the relaxed crystal, in BLYP."], "by_quantity": ["bulk modulus: BLYP, Hill's mean"], "in_general": "The cell is strained slightly along each independent direction, its atoms are relaxed, and the elastic constants are read from the stresses, in the ground state's own method and magnetic order. The moduli are Hill's means for a dense polycrystal at 0 K. They say how a perfect crystal gives at first, and nothing of when it yields or breaks. Our DFT code, VASP or ABINIT gives the forces and stresses, and our own scripts fit the constants to them. Outside our DFT code they also relax the atoms, and they correct VASP's stress for its cutoff."}, "notes": ["Our DFT code strained the relaxed crystal, in BLYP."], "caution": "Some of these results are doubtful; see the notes after them.", "values": {"bulk_modulus_in_GPa": 107, "shear_modulus_in_GPa": 46, "Young's_modulus_in_GPa": 120}, "structure": {"cell": {"a": 5.427, "b": 8.587, "c": 5.322, "beta": 111.72}, "sites": [["Li", "2a", 0, 0, 0], ["Li", "2d", 0, 0.5, 0.5], ["Li", "4g", 0, 0.3385, 0], ["Ir", "4h", 0, 0.1561, 0.5], ["O", "4i", 0.2585, 0, 0.7624], ["O", "8j", 0.2523, 0.1744, 0.2817]], "relaxed_in": "BLYP", "starting_structure": "a calculated one from the Open Quantum Materials Database"}, "notes_on_the_results": {"notes": ["Elastic constants in GPa (atoms relaxed under strains of about 1%, x along a and y in the plane of a and b): C₁₁ = 207, C₁₂ = 79.7, C₁₃ = 66.0, C₂₂ = 258, C₂₃ = 44.2, C₃₃ = 174, C₄₄ = 31.9, C₅₅ = 29.6, C₆₆ = 58.1, C₁₅ = 34.9, C₂₅ = −12.5, C₃₅ = 14.8, C₄₆ = −9.9.", "A polycrystal, by Hill's mean: bulk modulus 107 GPa, shear modulus 45.7 GPa, Young's modulus 120 GPa, Poisson's ratio 0.31. The crystal is so anisotropic that the mean is only a rough guide, since Reuss's and Voigt's bounds put the shear modulus between 37.6 and 53.9 GPa."]}, "run_times": {"this_calculation": ["Our DFT code, BLYP relaxation in a fixed cell for the elastic constants, 9 runs (12 atoms, 13×13×13 k-mesh): from 8 s (1 step) to 4.1 min (10 steps) on 16 vCPUs, summing to 18 min.", "Our DFT code, BLYP single point for the elastic constants (12 atoms, 13×13×13 k-mesh): 10 s on 16 vCPUs (AMD EPYC).", "Together these used 4.9 vCPU-hours."]}}